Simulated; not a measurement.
{"formula": "SrRu2O6", "space_group": "P6_3/mcm", "property": "magnetic ground state among collinear orders", "method": {"name": "r²SCAN", "program": "dft", "known_error": "On insulators without a U in our tests, it told rightly whether a magnet has a net moment or is an antiferromagnet in 124 of 135, missed measured ordered moments by 0.4 μB on average, and gave an order to 9 of 22 that really have none. Its competing phases and elements may have used one too. Put on one zero, their energies agreed within 0.13 meV per atom in nine of ten, but about one magnetic run in fifty ended in another state."}, "notes": ["The moments are spins alone, and a site's is that within a sphere whose radius is about 0.4 of its atom's shortest bond. That holds only a third to three quarters of a 4d or 5d ion's spin."], "caution": "Some of these results are doubtful; see the notes after them.", "values": {"magnetic_order": "antiferromagnetic", "kind_of_order_is_decided_in_this_method": true, "net_moment_μB_per_formula_unit": 0.0, "site_moments_μB": {"Ru": [1.41, -1.41]}, "list_of_orders": [{"order": "the ground state's order (spins opposed in all of the Ru–Ru pairs at 2.97 Å and none at 5.46 Å)", "energy_meV_per_magnetic_atom": -153}, {"order": "spins opposed in all of the Ru–Ru pairs at 2.97 Å and half at 5.46 Å", "energy_meV_per_magnetic_atom": -153}, {"order": "spins opposed in all of the Ru–Ru pairs at 2.97 Å and all at 5.46 Å", "energy_meV_per_magnetic_atom": -152}, {"order": "spins opposed in 2/3 of the Ru–Ru pairs at 2.97 Å and all at 5.46 Å", "energy_meV_per_magnetic_atom": -105}, {"order": "parallel spins", "energy_meV_per_magnetic_atom": 0}]}, "structure": {"cell": {"a": 5.203, "c": 10.598}, "sites": [["Sr", "2a", 0, 0, 0.25], ["Ru", "4d", "1/3", "2/3", 0], ["O", "12k", 0.3779, 0, 0.0994]], "relaxed_in": "r²SCAN", "starting_structure": "a calculated one from the Open Quantum Materials Database"}, "ground_state": {"method": "r²SCAN", "program": "dft", "energy_above_hull_meV_per_atom": 0}, "notes_on_the_results": {"notes": ["By their coarse meshes of k-points, the list's energies can be several meV off.", "Spins are opposed in all of the Ru–Ru pairs at 3.00 Å. The spins form alternating (100) layers, 1.5 to 3.0 Å apart.", "This is the lowest state found from 14 collinear starts. The list's distances and energies, per Ru, are from rougher runs with fewer k-points, on the structure relaxed from parallel spins. With the two compared states relaxed and with the full k-points, this state lies 199 meV per Ru below parallel spins. The list leaves out further states, from −104 up.", "Without a U, the gap in r²SCAN of a compound with moments on an open d shell can be several times too narrow.", "The ground state leaves out spin–orbit coupling, which is strong on Ru, and can change or remove the moments, and with them the order and any gap."]}}